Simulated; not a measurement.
{"formula": "LaAsP4", "space_group": "P2_1/m", "property": "phonon spectrum", "method": {"name": "harmonic phonons by finite displacements in r²SCAN", "program": "The DFT code for the forces and phonopy 4.13 for the interpolation, with our own scripts for the force constants and sums", "known_error": "In our tests of r²SCAN on insulators without moments, the highest optical frequency at Γ, without any longitudinal shift, was typically 1.3% from the measured one (91 crystals) and the entropy at 298 K 1.2% (62), with nine in ten within about 6 and 4%, but one soft polar mode was 30% too low."}, "notes": ["The force constants are from frozen waves at 8 distinct wavevectors, on a superlattice that is at least 10 Å across. The softest waves were calculated again with more k-points.", "The sums over the modes are given whether or not the crystal survives to each temperature, and leave out anharmonicity and thermal expansion.", "An instability between the calculated wavevectors could be missed, as could a weak one to a uniform strain.", "The Debye temperature is that of a Debye spectrum with the same mean frequency, and can lie far from the usual one, which rests on the sound waves.", "The dispersion's lines are in the reciprocal axes of the conventional cell, and run from Γ up to the wave that doubles the primitive cell. A point with * is interpolated, which is least sure for the lowest branches, and can make a real mode imaginary. Without the LO–TO splitting, its longitudinal modes may be too low at ζ = 0, and any interpolated point is less sure.", "Wavevectors q are in the reciprocal axes of the conventional cell."], "caution": "Some of these results are doubtful; see the notes after them.", "structure": {"cell": {"a": 5.132, "b": 9.862, "c": 5.597, "beta": 102.21}, "sites": [["La", "2e", 0.0085, 0.25, 0.1488], ["As", "2e", 0.7101, 0.25, 0.5921], ["P", "4f", 0.2975, 0.0265, 0.8989], ["P", "4f", 0.3803, 0.0841, 0.5507]], "relaxed_in": "r²SCAN", "starting_structure": "a calculated one, made by putting other elements into a structure from the Materials Project or the Crystallography Open Database and relaxing it with the learned potential PET-OMat"}, "values": {"has_imaginary_modes": false, "highest_frequency_cm-1": 485, "optical_frequencies_at_gamma_cm-1": [73, 79, 87, 97, 101, 104, 123, 123, 139, 144, 155, 159, 171, 206, 210, 216, 229, 239, 240, 279, 283, 323, 332, 337, 361, 427, 437, 449, 455, 458, 459, 471, 485], "frequencies_at_zone_boundary_cm-1": {"q = (1/2, 0, 0)": [35, 54, 74, 76, 78, 82, 93, 95, 103, 105, 112, 140, 141, 156, 158, 173, 195, 210, 219, 235, 238, 240, 273, 292, 324, 330, 338, 361, 429, 431, 448, 456, 458, 467, 472, 483], "q = (0, 1/2, 0)": [42, 42, 51, 51, 83, 83, 103, 103, 114, 114, 121, 121, 149, 149, 168, 168, 215, 215, 223, 223, 237, 237, 281, 281, 329, 329, 349, 349, 432, 432, 452, 452, 459, 459, 476, 476], "q = (1/2, 0, 1/2)": [46, 59, 66, 74, 76, 85, 85, 107, 110, 129, 129, 134, 138, 141, 144, 178, 195, 207, 233, 240, 245, 249, 252, 272, 322, 326, 336, 363, 438, 439, 446, 460, 460, 465, 469, 471], "q = (1/2, 1/2, 0)": [50, 50, 70, 70, 88, 88, 94, 94, 115, 115, 121, 121, 147, 147, 164, 164, 205, 205, 221, 221, 241, 241, 283, 283, 326, 326, 349, 349, 430, 430, 452, 452, 463, 463, 476, 476], "q = (1/2, 1/2, 1/2)": [51, 51, 72, 72, 91, 91, 96, 96, 120, 120, 134, 134, 138, 138, 158, 158, 201, 201, 235, 235, 249, 249, 261, 261, 323, 323, 349, 349, 439, 439, 452, 452, 465, 465, 468, 468], "q = (0, 0, 1/2)": [53, 66, 66, 76, 84, 84, 103, 108, 111, 117, 127, 135, 142, 143, 144, 170, 202, 217, 225, 235, 244, 244, 267, 274, 322, 328, 334, 361, 441, 443, 446, 458, 460, 465, 467, 475], "q = (0, 1/2, 1/2)": [61, 61, 70, 70, 95, 95, 103, 103, 117, 117, 124, 124, 139, 139, 162, 162, 208, 208, 235, 235, 240, 240, 269, 269, 324, 324, 348, 348, 442, 442, 452, 452, 464, 464, 468, 468]}, "dispersion_cm-1": {"(ζ, 0, 0)": {"ζ = 0": [0, 0, 0, 73, 79, 87, 97, 101, 104, 123, 123, 139, 143, 155, 159, 171, 206, 210, 216, 229, 239, 240, 279, 283, 323, 332, 337, 361, 427, 437, 449, 455, 458, 459, 471, 485], "ζ = 1/4*": [38, 43, 65, 66, 74, 80, 95, 101, 106, 110, 117, 139, 142, 153, 161, 174, 201, 208, 217, 235, 235, 241, 276, 288, 323, 331, 337, 361, 428, 434, 448, 455, 459, 463, 472, 484], "ζ = 1/2": [35, 54, 74, 76, 78, 82, 93, 95, 103, 105, 112, 140, 141, 156, 158, 173, 195, 210, 219, 235, 238, 240, 273, 292, 324, 330, 338, 361, 429, 431, 448, 456, 458, 467, 472, 483]}, "(0, ζ, 0)": {"ζ = 0": [0, 0, 0, 73, 79, 87, 97, 101, 104, 123, 123, 139, 143, 155, 159, 171, 206, 210, 216, 229, 239, 240, 279, 283, 323, 332, 337, 361, 427, 437, 449, 455, 458, 459, 471, 485], "ζ = 1/4*": [21, 26, 48, 61, 71, 95, 98, 99, 111, 115, 121, 136, 143, 154, 162, 172, 209, 214, 217, 230, 235, 239, 279, 283, 325, 332, 340, 358, 429, 435, 449, 454, 458, 459, 472, 482], "ζ = 1/2": [42, 42, 51, 51, 83, 83, 103, 103, 114, 114, 121, 121, 149, 149, 168, 168, 215, 215, 223, 223, 237, 237, 281, 281, 329, 329, 349, 349, 432, 432, 452, 452, 459, 459, 476, 476]}, "(0, 0, ζ)": {"ζ = 0": [0, 0, 0, 73, 79, 87, 97, 101, 104, 123, 123, 139, 143, 155, 159, 171, 206, 210, 216, 229, 239, 240, 279, 283, 323, 332, 337, 361, 427, 437, 449, 455, 458, 459, 471, 485], "ζ = 1/4*": [39, 40, 60, 70, 80, 93, 96, 97, 110, 114, 123, 138, 146, 146, 156, 173, 206, 218, 219, 231, 237, 247, 272, 275, 322, 330, 335, 361, 433, 440, 447, 455, 461, 464, 468, 481], "ζ = 1/2": [53, 66, 66, 76, 84, 84, 103, 108, 111, 117, 127, 135, 142, 143, 144, 170, 202, 217, 225, 235, 244, 244, 267, 274, 322, 328, 334, 361, 441, 443, 446, 458, 460, 465, 467, 475]}}, "density_of_states": {"bin_width_cm-1": 25, "percent_of_modes": [0, 2, 9, 9, 10, 9, 5, 1, 6, 9, 3, 3, 3, 6, 3, 0, 0, 8, 13, 2]}, "mean_frequency_cm-1": 239, "mean_frequency_by_element_cm-1": {"La": 106, "As": 153, "P": 293}, "debye_temperature_of_the_mean_frequency_K": 458, "widest_gap_cm-1": 64, "branch_groups": [{"branches": 16, "range_cm-1": [0, 179], "kinetic_energy_percent": {"P": 36, "La": 35, "As": 29}}, {"branches": 8, "range_cm-1": [195, 291], "kinetic_energy_percent": {"P": 89}}, {"branches": 4, "range_cm-1": [321, 363], "kinetic_energy_percent": {"P": 79, "As": 21}}, {"branches": 8, "range_cm-1": [427, 485], "kinetic_energy_percent": {"P": 100}}], "zero_point_energy_meV_per_atom": 44.4, "vibrational_free_energy_meV_per_atom": {"50 K": 44, "100 K": 41, "200 K": 25, "298 K": 0, "600 K": -117, "1000 K": -329}, "vibrational_entropy_J_per_K_mol_atoms": {"50 K": 3.2, "100 K": 9.3, "200 K": 20.2, "298 K": 28.4, "600 K": 44.6, "1000 K": 57.1}, "isochoric_heat_capacity_J_per_K_mol_atoms": {"50 K": 5.9, "100 K": 12.2, "200 K": 19.0, "298 K": 21.8, "600 K": 24.1, "1000 K": 24.6}, "isochoric_specific_heat_at_298_K_J_per_g_K": 0.387, "mean_on_site_force_constant_N_per_m": {"La": 112, "As": 138, "P": 191}, "rms_displacement_along_one_axis_at_298_K_Å": {"La": 0.093, "As": 0.103, "P": 0.099}, "rms_displacement_along_one_axis_at_0_K_Å": {"La": 0.038, "As": 0.045, "P": 0.051}, "rms_displacement_by_axis_at_298_K_Å": {"La": {"a": 0.106, "b": 0.086, "c": 0.085}, "As": {"a": 0.11, "b": 0.094, "c": 0.098}, "P": {"a": 0.103, "b": 0.094, "c": 0.096}}}, "ground_state": {"method": "r²SCAN", "program": "dft", "energy_above_hull_meV_per_atom": 4, "magnetic_order": "none"}, "notes_on_the_results": {"notes": ["With so small a gap the electrons are smeared by 0.15 eV, as a metal's are, which can put some of them across it.", "The band gap in r²SCAN is too small for Born charges, so the LO–TO splitting is left out near Γ, and the top of each band of modes may be too low. So may the highest frequency, and any gap between the bands may be too wide or not be real.", "The zone's boundary is listed only where a wave doubles the cell. The softest mode there has 41% of its kinetic energy on La, 39% on P and 20% on As. P moves furthest.", "The remaining notes are on the crystal's structure and ground state.", "In r²SCAN, a gap as narrow as this crystal's is often half the real one, or less."]}, "run_times": {"this_property": ["r²SCAN single point, 98 runs: from 13 s (12 atoms, 256 k-points) to 96 s (24 atoms, 240 k-points) on 16 vCPUs (AMD EPYC), summing to 69 min.", "phonopy, phonon spectrum and thermal properties from given force constants (12 atoms): 2 s on 4 vCPUs (AMD EPYC).", "phonopy, phonon density of states from given force constants (12 atoms): 1 s on 4 vCPUs (AMD EPYC).", "phonopy, phonon dispersion from given force constants (12 atoms): 1 s on 4 vCPUs (AMD EPYC).", "Together these used 19 vCPU-hours."]}}